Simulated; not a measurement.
{"formula": "Nb3Se5Cl7", "space_group": "P2_1/m", "property": "an insulator's quasiparticle gap, as photoemission measures it", "method": {"name": "G₀W₀, starting from the crystal as relaxed in r²SCAN+rVV10", "program": "dft", "settings": {"start": "r²SCAN"}, "as_run": ["G₀W₀ from r²SCAN, by the DFT code, on the structure that r²SCAN+rVV10 relaxed in the DFT code, with the screening's full dependence on frequency and without spin–orbit coupling or phonons."], "by_quantity": ["band gap, least direct gap: G₀W₀ from r²SCAN"], "in_general": "One step of many-body perturbation theory corrects a starting functional's band edges for screened exchange and correlation. Excitons, phonons and spin–orbit coupling, which usually lower absorption edges, are left out. Started from r²SCAN it averaged 0.1 eV above 24 simple solids' measured gaps, and started from HSE06 0.3, scattering by 0.2. From r²SCAN, shallow filled d levels left gaps too narrow, by 1.4 eV in CuCl and 0.5 in ZnO, probably partly because our basis is incomplete. The DFT code calculates the quasiparticle levels. Our own scripts extrapolate them in plane waves and k-points, interpolate the corrections onto the crystal's denser bands, and for heavy atoms may estimate spin–orbit coupling from its effect in r²SCAN."}, "notes": ["G₀W₀ from r²SCAN, by the DFT code, on the structure that r²SCAN+rVV10 relaxed in the DFT code, with the screening's full dependence on frequency and without spin–orbit coupling or phonons."], "values": {"band_gap_by_G₀W₀_from_r²SCAN_in_eV": 2.24, "least_direct_gap_by_G₀W₀_from_r²SCAN_in_eV": 2.29, "excess_of_the_least_direct_gap_over_the_band_gap_by_G₀W₀_from_r²SCAN_in_eV": 0.04}, "structure": {"cell": {"a": 7.62, "b": 12.661, "c": 8.093, "beta": 106.88}, "sites": [["Nb", "2e", 0.0958, 0.25, 0.018], ["Nb", "4f", 0.4769, 0.1096, 0.4405], ["Se", "2e", 0.0719, 0.25, 0.7322], ["Se", "4f", 0.2112, 0.5298, 0.3728], ["Se", "4f", 0.3131, 0.026, 0.6548], ["Cl", "2e", 0.2103, 0.25, 0.3713], ["Cl", "2e", 0.5547, 0.25, 0.6833], ["Cl", "2e", 0.6754, 0.25, 0.3525], ["Cl", "4f", 0.1078, 0.6171, 0.9613], ["Cl", "4f", 0.3526, 0.1169, 0.0984]], "relaxed_in": "r²SCAN+rVV10", "starting_structure": "a measured one from the Crystallography Open Database"}, "notes_on_the_results": {"notes": ["Band gap by G₀W₀: 2.24 eV, indirect, from the zone-boundary point k = (0.5, 0, −0.5) to the zone-boundary point k = (0, 0, 0.5). The least direct gap is 2.29 eV, at the zone-boundary point k = (0.5, 0, −0.5). Other k-points, in another valley or along a flat band, lie so near an edge in energy that whether the gap is direct is too close to tell. Taken at face value, the valence band is about as high at the zone-boundary point k = (0.5, 0, 0) as at the zone-boundary point k = (0.5, 0, −0.5), and the conduction band is 0.02 eV higher at a point near k = (0.17, 0.17, 0.2) than at the zone-boundary point k = (0, 0, 0.5). In r²SCAN+rVV10 the valence-band top is at the zone-boundary point k = (0.5, 0, 0), where G₀W₀'s band is too near its own top to tell which is higher. Here k is in the reciprocal axes of the conventional cell.", "In r²SCAN without rVV10, G₀W₀'s two edge states lie 1.26 eV apart. With bare exact exchange in place of r²SCAN's exchange and correlation they would lie 8.2 eV apart, so screening takes back 5.9 eV. The quasiparticles' weights Z are 0.75 at the top and 0.73 at the bottom.", "Convergence: 8 k-points, with the screening and the empty bands cut off at 100 eV, give an unconverged 2.21 eV. Extrapolating the mesh, from 4 and 8 points, changes that by −0.02 eV. Extrapolating the basis, by runs with harder PAW files and cutoffs of up to 260 eV on a coarser mesh, and by a remainder that is fitted to higher cutoffs in small cells, changes it by +0.06 eV. The numerical error is about ±0.06 eV, mostly from the basis.", "Spin–orbit coupling changes r²SCAN's gap by under 0.02 eV."], "on_the_method": {"caveats": ["The numerical error is about ±0.06 eV, mostly from the basis."], "uncertainty_of_the_calculation": {"band gap": "0.06 eV"}}}, "run_times": {"this_calculation": ["G₀W₀@r²SCAN quasiparticle energies with their ground state, 2 runs (30 atoms): 33 s (4 k-points, 1,865 bands, 100 eV screening cutoff) and 66 s (1 k-point, 3,764 bands, 165 eV screening cutoff) on 16 vCPUs (AMD EPYC).", "G₀W₀@r²SCAN quasiparticle energies with their ground state, 2 runs (30 atoms): 55 s (8 k-points, 1,865 bands, 100 eV screening cutoff) and 2.3 min (1 k-point, 7,281 bands, 260 eV screening cutoff) on 60 vCPUs (AMD EPYC).", "G₀W₀@r²SCAN quasiparticle energies with their ground state, 2 runs (30 atoms, 1 k-point): 38 s (1,865 bands, 100 eV screening cutoff) and 59 s (1,993 bands, 105 eV screening cutoff) on 4 vCPUs (AMD EPYC).", "r²SCAN+rVV10 single point with band energies (30 atoms, 12 k-points, bands at 2 k-points): 7 s on 16 vCPUs (AMD EPYC).", "r²SCAN single point (30 atoms, 12 k-points): 20 s on 4 vCPUs (AMD EPYC).", "r²SCAN single point (30 atoms, 63 k-points): 11 s on 16 vCPUs (AMD EPYC).", "r²SCAN single point with band energies, 3 runs (30 atoms, 12 k-points): from 10 s (bands at 17 k-points) to 56 s (bands at 70 k-points) on 16 vCPUs, summing to 97 s.", "r²SCAN single point with band energies (30 atoms, 12 k-points, bands at 1 k-point): 17 s on 4 vCPUs (AMD EPYC).", "r²SCAN+SOC single point with band energies (30 atoms, 12 k-points, with a search for the band edges over many further k-points): 2.5 min on 16 vCPUs (Intel Xeon).", "Together these used 5.0 vCPU-hours."]}}